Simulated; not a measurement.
{"material": "amorphous SnO₂ on Ge", "family": "amorphous insulators on silicon, germanium and other cubic channels", "design": {"channel": "Ge", "host": "Sn", "guest": null, "share": 0.2, "nitrogen": 0}, "what": "one periodic stack of amorphous SnO₂ and Ge(001), with two interfaces", "formula": "Sn45Ge88O106", "method": "A stack is periodic, with two abrupt interfaces on Ge(001), and has no native oxide, interlayer, hydrogen or fixed charge. The insulator has just enough extra anions to take the electrons of the faces' cut bonds. The insulator was melted and quenched between the faces by the learned potential PET-MAD, with every mass set to 25 u, under restraints that keep the channel whole, its back bonds free of anions, the anions apart and the film unpolarised. Then r²SCAN relaxed it for up to about eight steps at one k-point, with the channel's inner planes held, and lined up the two sides by the potentials at their atoms. The insulator's edges are medians over 6 cells of the glass alone, which PET-MAD quenched and r²SCAN relaxed. They are from PBE0 with 1/ε∞ of exact exchange, in one snapshot of PET-MAD's zero-point and 300 K vibrations. The channel's edges are HSE06's at r²SCAN's lattice, with the valence edge raised as spin–orbit coupling raises r²SCAN's. The code is our DFT code, but for the channel's lattice and spin–orbit shift and the glass's ε∞, which are VASP's.", "check_against_measurements": {"summary": "This method failed its check, against internal photoemission from one group on 12 channels and photoemission from seven groups on silicon. Between channels, a change in the insulator's conduction edge over the channel's valence edge was 0.68 eV off (root mean square), where 0.5 was allowed and predicting no change gives 0.70. A change of insulator was 0.69 eV off for electrons, against 0.64, and 0.87 for holes, against 0.92. Without silica, both were about twice as far off as predicting no change. Against internal photoemission, the conduction edges of insulators other than silica lay 0.5 eV too low on silicon, on average, and 0.5 eV too high on germanium. Barriers for holes were 0.7 eV too high on average, and Al₂O₃'s and HfO₂'s on silicon 0.9 to 2.3 eV too high. Nine of the alloy channels weren't compared, SiGe among them. The channel's gap, which the barrier for electrons subtracts, is unchecked, as are the density, the permittivity and the bonds.", "properties": {}}, "caveats": ["The potential feels no long-range field, and it sets where the ions near the interface end up, and so the interface's dipole. Melting eight pairs again in r²SCAN moved their mean barriers by up to 0.7 eV, and the standard errors leave that out.", "A stack has a gap if r²SCAN gives it over 0.3 eV at its one k-point. The others are averaged in, and the mean is unsound if they are the majority.", "By our own rule, a cell is partly crystallised if its cations' strongest Bragg peak is over half a perfect crystal's. Glassy ones have 0.15 to 0.4 of it, and some lie between.", "The hybrid's gaps of these glasses can miss those of real films by about 2 eV either way. Silica's is 9.9 eV against a measured 8.9 (Afanas'ev and Stesmans, 2000)."], "this_stack": {"electron_barrier_ev": -0.821, "hole_barrier_ev": 3.092, "r2scan_gap_at_one_k_point_ev": 0.454}, "mean_of_all_stacks": {"electron_barrier_ev": null, "hole_barrier_ev": null, "percent_with_a_gap": 40.0}, "partly_crystallised": false, "strongest_bragg_peak_of_the_cations": 0.222, "mean_atom_of_the_channel_faces": {"bonds_to_insulator_anions": 2.188, "bonds_to_insulator_cations": 0.0, "bonds_along_the_face": 0.0, "share_with_under_four_bonds": 0.0}, "largest_force_left_ev_angstrom": 0.357, "quench_ps": 14.1, "structure_from_learned_potential": {"lattice_angstrom": [[11.361, 0.0, 0.0], [0.0, 11.361, 0.0], [0.0, 0.0, 32.927]], "sites_fractional": [["Ge", 0.9726, 0.9459, 0.4274], ["Ge", 0.2235, 0.2816, 0.4572], ["Ge", 0.0182, 0.5296, 0.4352], ["Ge", 0.2398, 0.7235, 0.4282], ["Ge", 0.5293, 0.0284, 0.4372], ["Ge", 0.7475, 0.2265, 0.4335], ["Ge", 0.4678, 0.4488, 0.4253], ["Ge", 0.7595, 0.7496, 0.4294], ["Ge", 0.1166, 0.367, 0.3955], ["Ge", 0.3949, 0.1566, 0.3958], ["Ge", 0.1292, 0.8641, 0.3847], ["Ge", 0.3683, 0.6044, 0.3856], ["Ge", 0.6375, 0.3678, 0.3891], ["Ge", 0.8744, 0.109, 0.3896], ["Ge", 0.6168, 0.873, 0.3913], ["Ge", 0.8812, 0.6256, 0.3867], ["Ge", 0.9966, 0.2444, 0.3484], ["Ge", 0.2553, 0.0119, 0.3497], ["Ge", 0.0007, 0.7475, 0.3424], ["Ge", 0.2379, 0.4865, 0.3454], ["Ge", 0.5103, 0.2554, 0.3436], ["Ge", 0.7439, 0.9943, 0.3459], ["Ge", 0.4946, 0.744, 0.3472], ["Ge", 0.753, 0.5007, 0.3463], ["Ge", 0.125, 0.125, 0.3019], ["Ge", 0.375, 0.375, 0.3019], ["Ge", 0.125, 0.625, 0.3019], ["Ge", 0.375, 0.875, 0.3019], ["Ge", 0.625, 0.125, 0.3019], ["Ge", 0.875, 0.375, 0.3019], ["Ge", 0.625, 0.625, 0.3019], ["Ge", 0.875, 0.875, 0.3019], ["Ge", 0.0, 0.0, 0.2588], ["Ge", 0.25, 0.25, 0.2588], ["Ge", 0.0, 0.5, 0.2588], ["Ge", 0.25, 0.75, 0.2588], ["Ge", 0.5, 0.0, 0.2588], ["Ge", 0.75, 0.25, 0.2588], ["Ge", 0.5, 0.5, 0.2588], ["Ge", 0.75, 0.75, 0.2588], ["Ge", 0.125, 0.375, 0.2156], ["Ge", 0.375, 0.125, 0.2156], ["Ge", 0.125, 0.875, 0.2156], ["Ge", 0.375, 0.625, 0.2156], ["Ge", 0.625, 0.375, 0.2156], ["Ge", 0.875, 0.125, 0.2156], ["Ge", 0.625, 0.875, 0.2156], ["Ge", 0.875, 0.625, 0.2156], ["Ge", 0.0, 0.25, 0.1725], ["Ge", 0.25, 0.0, 0.1725], ["Ge", 0.0, 0.75, 0.1725], ["Ge", 0.25, 0.5, 0.1725], ["Ge", 0.5, 0.25, 0.1725], ["Ge", 0.75, 0.0, 0.1725], ["Ge", 0.5, 0.75, 0.1725], ["Ge", 0.75, 0.5, 0.1725], ["Ge", 0.125, 0.125, 0.1294], ["Ge", 0.375, 0.375, 0.1294], ["Ge", 0.125, 0.625, 0.1294], ["Ge", 0.375, 0.875, 0.1294], ["Ge", 0.625, 0.125, 0.1294], ["Ge", 0.875, 0.375, 0.1294], ["Ge", 0.625, 0.625, 0.1294], ["Ge", 0.875, 0.875, 0.1294], ["Ge", 0.0027, 0.9994, 0.0839], ["Ge", 0.2451, 0.255, 0.0825], ["Ge", 0.0099, 0.4901, 0.0877], ["Ge", 0.2522, 0.7489, 0.0866], ["Ge", 0.4959, 0.0063, 0.0859], ["Ge", 0.7539, 0.2523, 0.0833], ["Ge", 0.491, 0.5091, 0.0863], ["Ge", 0.7475, 0.7535, 0.084], ["Ge", 0.108, 0.3647, 0.0369], ["Ge", 0.3711, 0.1266, 0.0391], ["Ge", 0.139, 0.8782, 0.0431], ["Ge", 0.3641, 0.6241, 0.0402], ["Ge", 0.6153, 0.3883, 0.044], ["Ge", 0.8794, 0.1203, 0.0384], ["Ge", 0.616, 0.8827, 0.0424], ["Ge", 0.8987, 0.6306, 0.0492], ["Ge", 0.957, 0.2458, 0.9806], ["Ge", 0.2695, 0.9813, 0.9953], ["Ge", 0.0381, 0.7288, 0.0042], ["Ge", 0.2276, 0.5058, 0.9947], ["Ge", 0.5145, 0.2477, 0.9998], ["Ge", 0.726, 0.0175, 0.9962], ["Ge", 0.4746, 0.7728, 0.0009], ["Ge", 0.8133, 0.5222, 0.9934], ["Sn", 0.7962, 0.1746, 0.7395], ["Sn", 0.6871, 0.3235, 0.8461], ["O", 0.6441, 0.1236, 0.4539], ["O", 0.3069, 0.7443, 0.5602], ["O", 0.0999, 0.5877, 0.7283], ["O", 0.5692, 0.7201, 0.8068], ["O", 0.5209, 0.7143, 0.5292], ["Sn", 0.2354, 0.4536, 0.7222], ["O", 0.2591, 0.0008, 0.7604], ["O", 0.1293, 0.6322, 0.4502], ["O", 0.0873, 0.9672, 0.4615], ["O", 0.8303, 0.7755, 0.7957], ["Sn", 0.6144, 0.7217, 0.6704], ["O", 0.0777, 0.2823, 0.949], ["O", 0.2344, 0.3593, 0.7708], ["Sn", 0.531, 0.1382, 0.7714], ["Sn", 0.4668, 0.8517, 0.8298], ["O", 0.325, 0.609, 0.7161], ["O", 0.3862, 0.1761, 0.8112], ["Sn", 0.6076, 0.5706, 0.5078], ["Sn", 0.8212, 0.683, 0.5845], ["Sn", 0.0823, 0.993, 0.7523], ["O", 0.5679, 0.7193, 0.9642], ["O", 0.6975, 0.647, 0.4628], ["O", 0.9607, 0.5032, 0.4838], ["Sn", 0.4522, 0.6485, 0.7619], ["Sn", 0.0128, 0.3911, 0.6248], ["O", 0.7638, 0.0452, 0.6008], ["O", 0.5417, 0.322, 0.9516], ["O", 0.6616, 0.4897, 0.0028], ["O", 0.8392, 0.2851, 0.4704], ["Sn", 0.1876, 0.1802, 0.9203], ["Sn", 0.8446, 0.4074, 0.5142], ["Sn", 0.3054, 0.4028, 0.6308], ["O", 0.8588, 0.8807, 0.8816], ["O", 0.9293, 0.4412, 0.682], ["O", 0.9476, 0.553, 0.612], ["O", 0.1687, 0.4035, 0.5902], ["Sn", 0.176, 0.8201, 0.8526], ["O", 0.7531, 0.4896, 0.8227], ["Sn", 0.1196, 0.0629, 0.5093], ["O", 0.5194, 0.5045, 0.561], ["O", 0.7707, 0.5733, 0.5423], ["O", 0.5887, 0.2628, 0.6775], ["O", 0.7162, 0.9605, 0.9471], ["Sn", 0.7189, 0.2757, 0.9393], ["Sn", 0.9225, 0.7511, 0.9127], ["O", 0.0494, 0.9667, 0.6177], ["O", 0.4881, 0.9707, 0.7842], ["O", 0.6832, 0.0395, 0.7526], ["O", 0.6821, 0.2147, 0.7977], ["O", 0.9393, 0.7957, 0.97], ["O", 0.5967, 0.5475, 0.6703], ["Sn", 0.8767, 0.4386, 0.7422], ["Sn", 0.3935, 0.8391, 0.5167], ["O", 0.091, 0.7754, 0.9011], ["O", 0.647, 0.94, 0.8432], ["Sn", 0.5663, 0.3344, 0.5658], ["O", 0.1594, 0.4179, 0.6673], ["O", 0.7984, 0.604, 0.947], ["O", 0.0014, 0.222, 0.6238], ["O", 0.7924, 0.6935, 0.6457], ["Sn", 0.109, 0.1034, 0.6466], ["O", 0.2853, 0.1433, 0.4727], ["O", 0.4785, 0.5016, 0.4744], ["O", 0.0881, 0.4861, 0.87], ["O", 0.6683, 0.3953, 0.5149], ["O", 0.6579, 0.7142, 0.8843], ["O", 0.2136, 0.1701, 0.5521], ["O", 0.0619, 0.8163, 0.7373], ["O", 0.0853, 0.7022, 0.6547], ["O", 0.4536, 0.0794, 0.7143], ["O", 0.8233, 0.1523, 0.6816], ["O", 0.8498, 0.0695, 0.8394], ["Sn", 0.3866, 0.3585, 0.8057], ["Sn", 0.7232, 0.6663, 0.8324], ["Sn", 0.5653, 0.4148, 0.71], ["O", 0.2404, 0.3916, 0.4957], ["Sn", 0.9289, 0.4779, 0.8493], ["O", 0.0788, 0.2297, 0.4865], ["O", 0.3754, 0.3074, 0.4255], ["O", 0.1886, 0.0349, 0.9535], ["O", 0.6494, 0.1621, 0.9869], ["Sn", 0.2445, 0.0739, 0.8182], ["O", 0.5473, 0.7438, 0.6132], ["O", 0.3813, 0.3777, 0.6885], ["O", 0.6466, 0.891, 0.6606], ["O", 0.3765, 0.8786, 0.9773], ["O", 0.1182, 0.6847, 0.8145], ["O", 0.3576, 0.789, 0.7802], ["O", 0.3529, 0.2157, 0.9159], ["Sn", 0.6271, 0.5974, 0.927], ["Sn", 0.7109, 0.1777, 0.6379], ["O", 0.4758, 0.9544, 0.5611], ["O", 0.515, 0.3498, 0.8502], ["O", 0.3116, 0.7085, 0.8611], ["O", 0.7112, 0.3062, 0.5972], ["O", 0.2641, 0.9637, 0.526], ["O", 0.7497, 0.8424, 0.5723], ["O", 0.4691, 0.9828, 0.4842], ["Sn", 0.7763, 0.9521, 0.7984], ["O", 0.9643, 0.0382, 0.5347], ["Sn", 0.1272, 0.6745, 0.5844], ["O", 0.1041, 0.9432, 0.8173], ["O", 0.299, 0.438, 0.9546], ["O", 0.4968, 0.2231, 0.5281], ["Sn", 0.9776, 0.1807, 0.8224], ["O", 0.2982, 0.4007, 0.8598], ["O", 0.9653, 0.5109, 0.7896], ["O", 0.8635, 0.1716, 0.9427], ["O", 0.1225, 0.6184, 0.9781], ["O", 0.3568, 0.5386, 0.7994], ["O", 0.5157, 0.7718, 0.72], ["O", 0.7314, 0.3538, 0.729], ["O", 0.9656, 0.3662, 0.5563], ["O", 0.0692, 0.0814, 0.7024], ["O", 0.3293, 0.5732, 0.6228], ["Sn", 0.1921, 0.7272, 0.7023], ["O", 0.6775, 0.1777, 0.8891], ["Sn", 0.4373, 0.1793, 0.6625], ["Sn", 0.1312, 0.3242, 0.5368], ["O", 0.967, 0.779, 0.5757], ["Sn", 0.9356, 0.6187, 0.6715], ["O", 0.907, 0.0294, 0.7642], ["O", 0.2679, 0.1817, 0.6463], ["O", 0.3221, 0.9423, 0.8529], ["O", 0.1298, 0.1509, 0.8634], ["O", 0.4817, 0.5363, 0.9058], ["Sn", 0.9075, 0.9523, 0.5816], ["Sn", 0.3806, 0.1003, 0.5274], ["O", 0.4386, 0.306, 0.6105], ["Sn", 0.4115, 0.3801, 0.9089], ["O", 0.1102, 0.1512, 0.7855], ["O", 0.3377, 0.776, 0.4642], ["O", 0.5708, 0.528, 0.7554], ["Sn", 0.6099, 0.9273, 0.6022], ["O", 0.8647, 0.8513, 0.4508], ["O", 0.8867, 0.3071, 0.8519], ["O", 0.8818, 0.64, 0.8657], ["O", 0.2876, 0.8641, 0.689], ["O", 0.5526, 0.0932, 0.6258], ["O", 0.9183, 0.2762, 0.7672], ["O", 0.8474, 0.3701, 0.9773], ["Sn", 0.4358, 0.6459, 0.5826], ["Sn", 0.23, 0.559, 0.8444], ["O", 0.865, 0.6234, 0.7289], ["Sn", 0.7523, 0.0142, 0.8911], ["O", 0.4897, 0.3061, 0.7565], ["Sn", 0.3975, 0.9137, 0.7333], ["Sn", 0.9908, 0.6837, 0.7718], ["O", 0.7196, 0.4141, 0.9005]]}, "structure_after_r2scan": {"lattice_angstrom": [[11.361, 0.0, 0.0], [0.0, 11.361, 0.0], [0.0, 0.0, 32.927]], "sites_fractional": [["Ge", 0.979, 0.9649, 0.4278], ["Ge", 0.2594, 0.3198, 0.4556], ["Ge", 0.0184, 0.5335, 0.4344], ["Ge", 0.2365, 0.7329, 0.4304], ["Ge", 0.5161, 0.0329, 0.435], ["Ge", 0.7363, 0.2291, 0.4298], ["Ge", 0.484, 0.4824, 0.4293], ["Ge", 0.7692, 0.7664, 0.4295], ["Ge", 0.1266, 0.3729, 0.3955], ["Ge", 0.376, 0.1299, 0.3886], ["Ge", 0.1258, 0.8685, 0.3862], ["Ge", 0.3723, 0.6213, 0.3878], ["Ge", 0.6319, 0.3783, 0.3892], ["Ge", 0.8735, 0.1167, 0.3887], ["Ge", 0.6193, 0.8796, 0.3905], ["Ge", 0.8794, 0.6293, 0.3864], ["Ge", 0.0009, 0.2488, 0.3482], ["Ge", 0.2504, 0.0014, 0.3461], ["Ge", 0.0025, 0.7491, 0.3429], ["Ge", 0.2461, 0.495, 0.3465], ["Ge", 0.5027, 0.253, 0.346], ["Ge", 0.7463, 0.9981, 0.3451], ["Ge", 0.4981, 0.7504, 0.3465], ["Ge", 0.7531, 0.5015, 0.3453], ["Ge", 0.125, 0.125, 0.3019], ["Ge", 0.375, 0.375, 0.3019], ["Ge", 0.125, 0.625, 0.3019], ["Ge", 0.375, 0.875, 0.3019], ["Ge", 0.625, 0.125, 0.3019], ["Ge", 0.875, 0.375, 0.3019], ["Ge", 0.625, 0.625, 0.3019], ["Ge", 0.875, 0.875, 0.3019], ["Ge", 0.0, 0.0, 0.2588], ["Ge", 0.25, 0.25, 0.2588], ["Ge", 0.0, 0.5, 0.2588], ["Ge", 0.25, 0.75, 0.2588], ["Ge", 0.5, 0.0, 0.2588], ["Ge", 0.75, 0.25, 0.2588], ["Ge", 0.5, 0.5, 0.2588], ["Ge", 0.75, 0.75, 0.2588], ["Ge", 0.125, 0.375, 0.2156], ["Ge", 0.375, 0.125, 0.2156], ["Ge", 0.125, 0.875, 0.2156], ["Ge", 0.375, 0.625, 0.2156], ["Ge", 0.625, 0.375, 0.2156], ["Ge", 0.875, 0.125, 0.2156], ["Ge", 0.625, 0.875, 0.2156], ["Ge", 0.875, 0.625, 0.2156], ["Ge", 0.0, 0.25, 0.1725], ["Ge", 0.25, 0.0, 0.1725], ["Ge", 0.0, 0.75, 0.1725], ["Ge", 0.25, 0.5, 0.1725], ["Ge", 0.5, 0.25, 0.1725], ["Ge", 0.75, 0.0, 0.1725], ["Ge", 0.5, 0.75, 0.1725], ["Ge", 0.75, 0.5, 0.1725], ["Ge", 0.125, 0.125, 0.1294], ["Ge", 0.375, 0.375, 0.1294], ["Ge", 0.125, 0.625, 0.1294], ["Ge", 0.375, 0.875, 0.1294], ["Ge", 0.625, 0.125, 0.1294], ["Ge", 0.875, 0.375, 0.1294], ["Ge", 0.625, 0.625, 0.1294], ["Ge", 0.875, 0.875, 0.1294], ["Ge", 0.0005, 0.9992, 0.0834], ["Ge", 0.2418, 0.2566, 0.0848], ["Ge", 0.0086, 0.4894, 0.0885], ["Ge", 0.2515, 0.7468, 0.0853], ["Ge", 0.4981, 0.0044, 0.0873], ["Ge", 0.751, 0.2522, 0.0835], ["Ge", 0.4856, 0.5119, 0.087], ["Ge", 0.7458, 0.7529, 0.0847], ["Ge", 0.092, 0.3481, 0.0397], ["Ge", 0.3631, 0.1208, 0.0443], ["Ge", 0.1309, 0.8726, 0.0417], ["Ge", 0.356, 0.6149, 0.0367], ["Ge", 0.6035, 0.382, 0.0472], ["Ge", 0.8643, 0.1122, 0.0375], ["Ge", 0.6075, 0.8748, 0.0426], ["Ge", 0.8875, 0.6207, 0.0496], ["Ge", 0.9258, 0.2397, 0.9802], ["Ge", 0.2621, 0.9888, 0.9978], ["Ge", 0.0299, 0.7149, 0.0058], ["Ge", 0.2068, 0.484, 0.9961], ["Ge", 0.4993, 0.2412, 0.0049], ["Ge", 0.7068, 0.0103, 0.9947], ["Ge", 0.4604, 0.7749, 0.0009], ["Ge", 0.7892, 0.518, 0.995], ["Sn", 0.7925, 0.2169, 0.7452], ["Sn", 0.6801, 0.3659, 0.8496], ["O", 0.6262, 0.1338, 0.4493], ["O", 0.3099, 0.7774, 0.5651], ["O", 0.0943, 0.6304, 0.7266], ["O", 0.5679, 0.7673, 0.8044], ["O", 0.5207, 0.7434, 0.5312], ["Sn", 0.232, 0.4989, 0.7205], ["O", 0.2529, 0.0447, 0.7732], ["O", 0.1228, 0.6402, 0.4501], ["O", 0.086, 0.0006, 0.4632], ["O", 0.8336, 0.8095, 0.7949], ["Sn", 0.6173, 0.7601, 0.6737], ["O", 0.0358, 0.2947, 0.949], ["O", 0.2314, 0.4064, 0.7694], ["Sn", 0.5264, 0.1762, 0.7768], ["Sn", 0.4544, 0.8763, 0.8449], ["O", 0.3214, 0.6533, 0.7161], ["O", 0.3817, 0.2301, 0.8132], ["Sn", 0.6253, 0.6026, 0.5124], ["Sn", 0.8236, 0.7235, 0.588], ["Sn", 0.0811, 0.0363, 0.7592], ["O", 0.5635, 0.733, 0.9655], ["O", 0.707, 0.6743, 0.4654], ["O", 0.9516, 0.5041, 0.4815], ["Sn", 0.4509, 0.6959, 0.7634], ["Sn", 0.013, 0.4245, 0.6238], ["O", 0.7654, 0.0833, 0.605], ["O", 0.5067, 0.3086, 0.9545], ["O", 0.6396, 0.4877, 0.007], ["O", 0.8247, 0.2679, 0.471], ["Sn", 0.1838, 0.2281, 0.9292], ["Sn", 0.8588, 0.3871, 0.5117], ["Sn", 0.3074, 0.4316, 0.6314], ["O", 0.9073, 0.9523, 0.8942], ["O", 0.9322, 0.4766, 0.683], ["O", 0.9607, 0.5898, 0.6133], ["O", 0.1723, 0.4325, 0.5903], ["Sn", 0.1587, 0.865, 0.8493], ["O", 0.7417, 0.5384, 0.8313], ["Sn", 0.1194, 0.0966, 0.5109], ["O", 0.5288, 0.5336, 0.5639], ["O", 0.7686, 0.6173, 0.548], ["O", 0.5859, 0.2965, 0.6812], ["O", 0.7, 0.9671, 0.9437], ["Sn", 0.6832, 0.2809, 0.9415], ["Sn", 0.9372, 0.7978, 0.9143], ["O", 0.0405, 0.004, 0.6291], ["O", 0.4823, 0.0135, 0.7938], ["O", 0.6812, 0.0811, 0.7592], ["O", 0.6749, 0.2633, 0.8007], ["O", 0.9326, 0.7902, 0.9726], ["O", 0.5977, 0.5868, 0.6737], ["Sn", 0.8772, 0.4782, 0.7424], ["Sn", 0.3886, 0.8649, 0.5183], ["O", 0.1012, 0.7924, 0.8997], ["O", 0.6997, 0.9348, 0.8477], ["Sn", 0.5732, 0.3635, 0.5678], ["O", 0.1595, 0.4559, 0.6664], ["O", 0.7747, 0.601, 0.9507], ["O", 0.0003, 0.2571, 0.6294], ["O", 0.7981, 0.7238, 0.6487], ["Sn", 0.1081, 0.1428, 0.6542], ["O", 0.2834, 0.1776, 0.4769], ["O", 0.5003, 0.5316, 0.4786], ["O", 0.0756, 0.5286, 0.8695], ["O", 0.6881, 0.422, 0.5204], ["O", 0.6094, 0.7131, 0.8831], ["O", 0.2225, 0.2006, 0.5546], ["O", 0.061, 0.8603, 0.737], ["O", 0.0964, 0.7427, 0.6549], ["O", 0.4486, 0.1184, 0.7196], ["O", 0.8221, 0.1929, 0.6872], ["O", 0.8485, 0.1183, 0.8404], ["Sn", 0.3846, 0.41, 0.8038], ["Sn", 0.7104, 0.7265, 0.8359], ["Sn", 0.5623, 0.452, 0.7119], ["O", 0.2422, 0.4228, 0.496], ["Sn", 0.9148, 0.5336, 0.8507], ["O", 0.0555, 0.2585, 0.4955], ["O", 0.3957, 0.3523, 0.4323], ["O", 0.1919, 0.0781, 0.9609], ["O", 0.6308, 0.1572, 0.9886], ["Sn", 0.2426, 0.1392, 0.8296], ["O", 0.546, 0.7809, 0.6168], ["O", 0.3808, 0.4195, 0.6896], ["O", 0.6598, 0.9249, 0.662], ["O", 0.3658, 0.8853, 0.9779], ["O", 0.1108, 0.7209, 0.8132], ["O", 0.3438, 0.8265, 0.7809], ["O", 0.332, 0.2289, 0.8976], ["Sn", 0.6076, 0.6033, 0.9287], ["Sn", 0.7102, 0.2103, 0.6433], ["O", 0.4776, 0.9877, 0.5632], ["O", 0.507, 0.401, 0.8514], ["O", 0.2987, 0.7526, 0.8609], ["O", 0.7115, 0.3362, 0.6024], ["O", 0.263, 0.993, 0.5277], ["O", 0.753, 0.8828, 0.5759], ["O", 0.4636, 0.0004, 0.4846], ["Sn", 0.7944, 0.9889, 0.7996], ["O", 0.9737, 0.0643, 0.5413], ["Sn", 0.1325, 0.7106, 0.5872], ["O", 0.0509, 0.9612, 0.8152], ["O", 0.2574, 0.3925, 0.9526], ["O", 0.5031, 0.2485, 0.5313], ["Sn", 0.9746, 0.2363, 0.8322], ["O", 0.2876, 0.4422, 0.8582], ["O", 0.9513, 0.5581, 0.7908], ["O", 0.8317, 0.1763, 0.9392], ["O", 0.1112, 0.6032, 0.9788], ["O", 0.3509, 0.5863, 0.8008], ["O", 0.5108, 0.8152, 0.7206], ["O", 0.7292, 0.3968, 0.731], ["O", 0.9691, 0.393, 0.5592], ["O", 0.0898, 0.1381, 0.7115], ["O", 0.3328, 0.6007, 0.6217], ["Sn", 0.1942, 0.7769, 0.7046], ["O", 0.6606, 0.2005, 0.8869], ["Sn", 0.4364, 0.2119, 0.6663], ["Sn", 0.1387, 0.3517, 0.5375], ["O", 0.9717, 0.817, 0.5823], ["Sn", 0.948, 0.6535, 0.6728], ["O", 0.9032, 0.069, 0.7608], ["O", 0.2684, 0.2202, 0.6489], ["O", 0.277, 0.9928, 0.8591], ["O", 0.1104, 0.2005, 0.8721], ["O", 0.4459, 0.5427, 0.9272], ["Sn", 0.91, 0.989, 0.5883], ["Sn", 0.383, 0.1277, 0.5298], ["O", 0.4422, 0.3354, 0.6123], ["Sn", 0.3976, 0.3914, 0.9058], ["O", 0.1032, 0.1952, 0.7951], ["O", 0.3219, 0.7868, 0.4699], ["O", 0.5536, 0.5607, 0.7581], ["Sn", 0.6109, 0.9621, 0.6046], ["O", 0.8744, 0.8662, 0.4505], ["O", 0.873, 0.3607, 0.858], ["O", 0.8634, 0.6955, 0.8713], ["O", 0.2831, 0.921, 0.6958], ["O", 0.552, 0.1217, 0.6314], ["O", 0.9136, 0.321, 0.7723], ["O", 0.8143, 0.3617, 0.9804], ["Sn", 0.4438, 0.6769, 0.5843], ["Sn", 0.2203, 0.6025, 0.8451], ["O", 0.8644, 0.6624, 0.7276], ["Sn", 0.766, 0.0506, 0.8943], ["O", 0.4872, 0.3421, 0.7575], ["Sn", 0.3894, 0.9602, 0.743], ["Sn", 0.9839, 0.7292, 0.7708], ["O", 0.6769, 0.43, 0.9079]]}, "definitions": "The barrier for holes is the channel's valence edge less the insulator's, and that for electrons is the insulator's conduction edge less the channel's. By our own rule, the glass's valence edge passes over one filled level for every 20 anions, which in oxides usually puts it 0.2 to 0.7 eV under the highest, and with nitrogen can put it further. Its conduction edge passes over up to as many empty levels that are spread over fewer than ten atoms.", "notes_on_the_results": {"why_null": "Most of this design's stacks have no gap, so charge can cross their interfaces and pin the line-up. The mean barriers are left null, as are those of each stack with no gap."}, "run_times": ["r²SCAN and HSE06 on the channel's crystal in our DFT code (8 atoms): 44 s on 16 vCPUs (Intel Xeon).", "melt, quench and vibrations of the glass with PET-MAD, 6 runs (111 atoms): 838 to 2,584 s each on 4 vCPUs (AMD EPYC, Intel Xeon).", "r²SCAN relaxation of the glass in our DFT code, 6 runs (111 atoms): 96 to 337 s each on 16 vCPUs (AMD EPYC).", "levels of the glass in our DFT code, once with HSE06 and twice with dielectric-dependent PBE0, 6 runs (111 atoms): 281 to 1,157 s each on 16 vCPUs (AMD EPYC, Intel Xeon).", "melt and quench of the insulator on the channel with PET-MAD, 10 runs (239 atoms): 594 to 1,712 s each on 16 vCPUs (AMD EPYC, Intel Xeon).", "r²SCAN relaxation of the stack in our DFT code, 10 runs (239 atoms): 266 to 668 s each on 16 vCPUs (AMD EPYC, Intel Xeon)."]}